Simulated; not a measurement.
{"step": "Ni(tmeda)Cl2* → NiCl2* + tmeda*", "covered_by": "Al*, 20 in the cell, or 12.2 a nm²", "abbreviations": {"tmeda": "tetramethylethylenediamine, C6H16N2"}, "face": "NiAl(110)", "about": "Part of a network of reactions for the thermal atomic layer deposition of NiAl on itself. The slab was cut from the crystal at rev-vdW-DF2's lattice (a = 2.881 Å), and is 6.2 Å thick, with its lowest 50% of atoms held and Al and Ni outermost. In rev-vdW-DF2 it had the lowest surface energy of 8 endings of 5 low-index faces that aren't polar, each in its smallest cell, at chemical potentials midway between those of the film's equilibria with its two neighbouring solids. In rev-vdW-DF2's tests of this slab with Cl, CO and an adatom, a finer k-mesh than the energies' moved an energy of adsorption by up to 0.02 eV (1.2%), a wider cell (where the site was the same) by 0.01 eV (1.1%), and more held layers by 0.04 eV (2.9%), where the percentages are of those energies' mean size.", "method": "Plane-wave PAW DFT in our DFT code. rev-vdW-DF2 made the structures and vibrations, from starts that learned potentials proposed, and r²SCAN+rVV10, optB88-vdW and RPBE are single points on those structures. optB88-vdW is close kin to rev-vdW-DF2, so their agreement shows little. RPBE has no dispersion, so it binds large fragments too weakly, to the slab and to each other. A star marks what is adsorbed. Energies are electronic, with no zero-point energy unless they say so. PET-MAD ran with D3 dispersion. The slab is Al56Ni56, with its lowest 56 atoms held, in a cell of 1.64 nm² by 27.5 Å, with a dipole correction. Its k-mesh is 2×2 shifted for structures and 3×3 for energies, which are extrapolated from a Gaussian smearing of 0.2 eV. Each energy had a search for lower electronic states. rev-vdW-DF2's also tested for a magnet, and the other methods have spin only where it found one. In a bond or a structure the slab's atoms are marked (s) and the layer's (l), and z is from the slab's highest atom under the layer alone. Atoms count as bonded within 1.22 times the sum of their covalent radii plus 0.1 Å, and hollows of different stacking aren't told apart. Wavenumbers are with the slab held still, so by the reduced mass the stretch of a bond to one of its atoms is too low, by up to about half where that atom is much the lighter. The layer is held still too, so the stretch of a heavy atom's bond to one of its light atoms can be several times too low. The layer serves as the surface. Its atoms stay near their places in the lowest arrangement found in which all touch the slab, and none of the slab's moves by over about 1.8 Å. Each energy is taken against that layer alone. Whatever the equation names is added to the whole layer. Whether such a layer would form, or last at a process's temperature, isn't tested here. Each reactant and product is at its lowest found, in a cell of its own with the whole layer. But Ni(tmeda)Cl2* was sought by landing the free molecule, so a lower form may lie behind a barrier. A path may pass through such a form, and the values still count from the given one.", "the_layer_alone_in_rev-vdW-DF2": {"copies_by_their_bonds": {"Al to 1 Al and 2 Ni": 10, "Al to 2 Al and 1 Ni": 6, "Al to 2 Al and 2 Ni": 4}, "contacts_of_bonding_length_between_copies": {"Al–Al": 47}}, "search": "The learned potential PET-MAD began 64 scans, and refined the lowest. DFT tried 4 of its lowest paths, and a lower one may exist. Moves between sites are taken to be faster than the step.", "known_errors": ["Against 15 barriers of small molecules on Ru, Rh, Ir and NiAl, derived from measurements (three are those of functionals that match molecular beams, one of them RPBE), the mean absolute error was 0.41 eV (46% of the mean size) in rev-vdW-DF2, 0.50 (55%) in r²SCAN+rVV10, 0.35 (39%) in optB88-vdW and 0.16 (18%) in RPBE. On average rev-vdW-DF2 put the 7 from the gas 0.56 eV (77%) too low, the 5 splittings on the surface 0.29 eV (31%) too low and the 3 recombinations 0.28 eV (22%) too high. In rev-vdW-DF2, 29 differences between them of over 0.2 eV (0.87 on average) were 58% off, and 86% had the right sign. So rev-vdW-DF2 missed our pass mark (0.2 eV and 25%, with differences under 50% off and 85% right in sign). RPBE met it. Trends between faces are barely tested. No measured case had a halogen, a precursor or a large ligand, or was on Mo or a silicide.", "In all 26 whole reactions that were checked against tabulated enthalpies (of metal halides, carbonyls and RuO₄), all four methods put the way from the gaseous precursor to the film too far uphill, by a mean 1.6 to 1.9 eV a molecule (47% to 57% of the mean size). Their spread doesn't show this error, and how it's shared among the steps is unknown.", "That check is of clean faces. Among spectators only two values were checked, water's binding among O on Ru and CO's barrier to burning among O on Rh (with 0.44 of a layer, against the measured 0.5), and the mean absolute error was 0.18 eV (20% of the mean size) in rev-vdW-DF2, 0.33 (37%) in r²SCAN+rVV10, 0.18 (21%) in optB88-vdW and 0.27 (30%) in RPBE. These are too few for a pass.", "A lower arrangement may exist. A fragment that is no step's reactant has seldom had such a start.", "Of 161 random states and tops on covered faces, a search twice as long from another seed found one lower by over 0.1 eV for 29 (18%), by 1.12 eV at most, and only a higher one for 25. It found one for 1 of the 2 that had none.", "In 14 random cases with no spin in the narrower cells, VASP's r²SCAN+rVV10 gave the saddles' heights over their two ends within 0.008 eV of this program's on average (1.0% of their mean size), and 0.04 eV at worst."], "outcome": "On the lowest proposed path DFT couldn't converge this step's saddle, so the barrier is only an estimate, which may be too high or too low. The top is no stationary point: DFT relaxed it with its reacting coordinates held where PET-MAD's path was highest, and with springs on any other bond within the adsorbate that was about to part. Its distances from the slab were held too, as a first relaxation slid away from that point or was otherwise unsound. ", "in_rev-vdW-DF2": {"apart": {"Ni(tmeda)Cl2*": "Cl to 1 Al (×2)"}, "at_the_top": {"bonds_to_the_slab_Å": {"Cl26–Al(l)": [2.37, 2.67], "Cl27–Al(l)": [2.27]}, "own_bonds_Å": {"Ni1–N6": 2.01, "C2–N6": 1.48, "N6–C7": 1.48, "N6–C11": 1.49, "C11–C14": 1.51, "Ni1–N17": 2.08, "C14–N17": 1.48, "N17–C18": 1.48, "N17–C22": 1.47, "Ni1–Cl26": 2.4, "Ni1–Cl27": 2.33}, "bader_charge_e": -0.91, "bader_charges_e": {"Ni1": 0.57, "C2": 0.28, "N6": -0.92, "C7": 0.3, "C11": 0.3, "C14": 0.31, "N17": -0.93, "C18": 0.3, "C22": 0.29, "Cl26": -0.84, "Cl27": -0.79}, "work_function_eV": {"the_layer_alone": 4.48, "with_it": 2.91}, "moment_of_the_cell_μB": 1.02, "wavenumbers_cm-1": "32 34 50 59 63 77 86 103 122 126 162 195 202 203 214 232 239 256 264 274 279 291 304 382 395 434 442 462 493 584 757 789 923 932 981 987 998 1029 1041 1075 1077 1105 1140 1166 1192 1216 1227 1261 1263 1331 1362 1385 1385 1409 1415 1417 1421 1424 1433 1440 1444 1446 1448 1455 1456 2878 2881 2888 2894 2901 2907 2979 2987 2989 2999 3007 3011 3036 3038 3053 3055", "structure_Å": "Ni1 0.00 0.00 4.78; C2 0.47 2.77 5.44; H3 1.50 2.54 5.15; H4 0.46 3.61 6.16; H5 -0.08 3.07 4.53; N6 -0.20 1.57 6.01; C7 -1.59 1.94 6.34; H8 -2.09 2.34 5.44; H9 -2.14 1.06 6.68; H10 -1.61 2.72 7.12; C11 0.48 1.17 7.27; H12 0.67 2.05 7.91; H13 -0.20 0.50 7.82; C14 1.78 0.44 6.96; H15 2.27 0.10 7.89; H16 2.48 1.12 6.45; N17 1.51 -0.69 6.04; C18 0.97 -1.84 6.79; H19 0.80 -2.68 6.10; H20 1.68 -2.16 7.58; H21 0.00 -1.59 7.25; C22 2.76 -1.10 5.38; H23 2.56 -1.90 4.66; H24 3.51 -1.45 6.12; H25 3.18 -0.24 4.83; Cl26 -1.89 0.60 3.44; Cl27 -0.02 -2.03 3.63; Al(l) -0.95 -0.92 1.88; Al(l) -2.96 2.49 1.87"}}, "notes": ["Each method takes the free molecule at its own lowest spin, with 0 unpaired electrons in rev-vdW-DF2, but 2 in r²SCAN+rVV10 and 2 in RPBE. On the surface they all began from rev-vdW-DF2's spin, so one that favours another may bind it too weakly, by up to several tenths of an eV.", "Ni(tmeda)Cl2* is taken as it lands from the gas, with no full bond from its Ni to the slab. A form with one may be much lower, and may be the one in which it lands on another face.", "The clean face's top is no saddle.", "The two faces' tops are bound in unlike ways, so their difference includes a change of path.", "Where a top lies below the reactants or the products, the barrier is only the rise to the higher of those."], "doubts": ["Some of these results are doubtful; see the notes after them."], "notes_on_the_results": {"doubts": ["In rev-vdW-DF2 2 of 4 starts of Ni(tmeda)Cl2* didn't stay as they were. The lowest of those became Ni(tmeda)Cl* + Cl*, 2.03 eV below the given state, which may be short-lived.", "On PET-MAD 18 of 112 starts of Ni(tmeda)Cl2* broke up, so it may split as it lands. Its state is only the lowest that stayed whole."]}, "run_times": ["a search for a fragment's layers with the learned potential PET-MAD (146 atoms): 3,855 s on 16 vCPUs (AMD EPYC).", "anneals by molecular dynamics, and relaxations with a learned potential, and not DFT (132 atoms): 59 s on one shared H100.", "relaxations with a learned potential, and not DFT (132 atoms): 1 s on one shared H100.", "rev-vdW-DF2 relaxation of a slab in our DFT code, 5 runs (132 atoms): 71 to 153 s each on 16 vCPUs (AMD EPYC).", "rev-vdW-DF2 single point on a slab in our DFT code, with a search for lower electronic states, 3 runs (132 atoms): 49 to 558 s each on 16 vCPUs (AMD EPYC).", "a search for a fragment's poses with the learned potential PET-MAD (159 atoms): 1,999 s on 16 vCPUs (AMD EPYC).", "a search for a step's saddles with the learned potential PET-MAD (159 atoms): 9,045 s on 16 vCPUs (Intel Xeon).", "rev-vdW-DF2 search for a saddle and its ends in our DFT code, with the learned potential PET-MAD choosing the steps (159 atoms): 9,600 s on 16 vCPUs (Intel Xeon).", "r²SCAN+rVV10 single point on a slab in our DFT code, with a search for lower electronic states (132 atoms): 943 s on 16 vCPUs (Intel Xeon).", "optB88-vdW single point on a slab in our DFT code, with a search for lower electronic states (132 atoms): 141 s on 16 vCPUs (Intel Xeon).", "RPBE single point on a slab in our DFT code, with a search for lower electronic states (132 atoms): 125 s on 16 vCPUs (Intel Xeon).", "rev-vdW-DF2 relaxation of a held top in our DFT code, with the learned potential PET-MAD choosing the steps (159 atoms): 606 s on 16 vCPUs (Intel Xeon).", "rev-vdW-DF2 single point on a slab in our DFT code, with a search for lower electronic states (159 atoms): 452 s on 32 vCPUs (Intel Xeon).", "r²SCAN+rVV10 single point on a slab in our DFT code, with a search for lower electronic states (159 atoms): 736 s on 32 vCPUs (AMD EPYC).", "optB88-vdW single point on a slab in our DFT code, with a search for lower electronic states (159 atoms): 260 s on 32 vCPUs (Intel Xeon).", "RPBE single point on a slab in our DFT code, with a search for lower electronic states (159 atoms): 199 s on 32 vCPUs (AMD EPYC).", "rev-vdW-DF2 force constants of an adsorbate by finite differences in our DFT code, 5 runs (159 atoms): 1,848 to 4,345 s each on 16 vCPUs (AMD EPYC, Intel Xeon)."]}